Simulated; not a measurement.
{"formula": "Y3In3TiS8", "space_group": "R-3m", "property": "optical response and colour of a metal", "method": {"name": "r²SCAN+rVV10", "program": "dft", "known_error": "In our tests on 21 metals, its reflectance near 633 nm missed the measured one by 4 percentage points in the median, but by 19 to 28 in copper, TiN and AuAl₂, and in an earlier test by 38 in VN."}, "notes": ["The spectrum is that of independent particles, without local fields or spin–orbit coupling. The free electrons' damping isn't calculated, but taken as 0.1 eV. The transitions between bands are smeared by 0.1 eV, and their lifetimes, which would smooth peaks and dips, are left out.", "A reflectance is a flat surface's at normal incidence, and the colour is that of its mirror reflection in daylight. They and ε are means over polarisations. The film is free-standing and has that mean ε, and the sunlight is AM1.5G. The sphere is far smaller than the wavelength, and a value for a range is a mean over photon energy. The dip is the lowest clear local minimum from 390 to 750 nm, and its place is only rough."], "caution": "Some of these results are doubtful; see the notes after them.", "structure": {"cell": {"a": 7.699, "c": 22.014}, "sites": [["Y", "9d", 0.5, 0, 0.5], ["In", "9e", 0.5, 0, 0], ["Ti", "3b", 0, 0, 0.5], ["S", "6c", 0, 0, 0.2359], ["S", "18h", 0.1523, 0.8477, 0.5656]], "relaxed_in": "r²SCAN+rVV10", "starting_structure": "a calculated one from the Alexandria database"}, "values": {"unscreened_plasma_energy_of_free_electrons_eV": null, "polarisation_of_plasmon_and_onset": "none, as they are those of the mean ε", "lowest_plasmon_eV": null, "interband_onset_eV": null, "reflectance_percent": {"450 nm": 29, "550 nm": 24, "633 nm": 24, "650 nm": 25}, "permittivity_at_633_nm": {"ε1": 6.6, "ε2": 2.8}, "dip_in_reflectance": {"wavelength_nm": 590, "reflectance_percent": 23}, "interband_ε2": {"0.5 eV": 1.3, "0.75 eV": 2.2, "1 eV": 4.3, "1.25 eV": 6.5, "1.5 eV": 6.7, "2 eV": 2.6, "3 eV": 5.3, "5 eV": 11}, "colour_CIELAB": {"L*": 56, "a*": 2, "b*": -7, "C*": 7}, "sunlight_absorbed_by_an_opaque_piece_percent": 71, "daylight_through_a_10_nm_film_percent": 69, "width_of_hyperbolic_range_eV": 0.0, "absorption_of_a_small_sphere_in_water_um2_per_um3": {"400 to 700 nm": 6.1, "700 to 1350 nm": 3.9}, "mean_interband_ε2_from_800_to_2500_nm": 4.4}, "ground_state": {"method": "r²SCAN+rVV10", "program": "dft", "energy_above_hull_meV_per_atom": 99, "magnetic_order": "none"}, "notes_on_the_results": {"notes": ["In this method it is a semimetal, whose few free carriers depend on how the Fermi level is smeared. Their plasma energy comes out about 0.2 eV (0.2 across c and 0.3 along c), which is too rough to count as a value, and the plasmon gets none either.", "Up to 8 eV, the mean ε₂ of the transitions between bands has local peaks of 7.0 at 1.4 eV and 12 at 5.1 eV. It is already over 1 at 0.3 eV, the lowest energy that is looked at, so no onset is given.", "Between 0.5 and 5 eV, a small sphere of it in water absorbs with its most prominent peak at 1.87 eV, where its cross-section for each volume is 7.8 μm² per μm³ and ε is 1.9 + 6.1i for the polarisation that absorbs most. By 5 eV that cross-section has risen further, to 36. The sphere's plasmon needs ε₁ near −3.5 and a small ε₂.", "From 5.13 eV to 5.53 eV, ε₁ is negative for one polarisation and positive for another. But to count as hyperbolic it has to be larger in size than ε₂ in both, and no such range is 0.05 eV wide. Within that stretch it comes nearest at 5.25 eV, where ε is 1.3 + 9.7i across c and −2.1 + 14i along c.", "The remaining notes are on the crystal's structure and ground state.", "The ground state's bands, in r²SCAN+rVV10, touch or overlap only slightly, and that functional can close a real gap."]}, "run_times": {"this_property": ["r²SCAN+rVV10 single point with independent-particle optics (15 atoms, 108 k-points, 190 bands, k·p interpolation between the k-points): 1.8 min on 4 vCPUs (AMD EPYC)."]}}